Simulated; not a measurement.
{"formula": "MoFe14Si", "space_group": "Cmmm", "property": "magnetic ground state among collinear orders", "method": {"name": "r²SCAN", "program": "dft", "known_error": "On metals of V to Ni other than oxides and halides in our tests, it told rightly whether a magnet has a net moment or is an antiferromagnet in 82 of 96, made strong magnets' net moments 14% too large on average, and gave moments to 13 of 22 that have no magnetic order. Its competing phases and elements may have used any of our builds. Put on one zero, their energies agreed within 0.13 meV per atom in nine of ten, but about one magnetic run in fifty ended in another state."}, "notes": ["The moments are spins alone, and a site's is that within a sphere whose radius is about 0.4 of its atom's shortest bond.", "A label such as Fe1 counts that element's sites, in the structure's order.", "Moments that are too large can reverse the polarisation's sign, as they do in iron.", "r²SCAN puts the magnetic metals Cr, Fe and Co too low in energy beside many of their compounds, so one that has been made can seem unstable, most of all where that element is among its competing phases.", "In our tests r²SCAN made most magnetic metals' net moments too large, a few by over half. A weak moment can be several times too large, and even a large one may not be real."], "caution": "Some of these results are doubtful; see the notes after them.", "structure": {"cell": {"a": 5.762, "b": 8.115, "c": 8.115}, "sites": [["Mo", "2a", 0, 0, 0], ["Fe", "2c", 0.5, 0, 0.5], ["Fe", "2d", 0, 0, 0.5], ["Fe", "4e", 0.25, 0.25, 0], ["Fe", "4f", 0.25, 0.25, 0.5], ["Fe", "8n", 0, 0.2529, 0.2488], ["Fe", "8o", 0.2511, 0, 0.2551], ["Si", "2b", 0.5, 0, 0]], "relaxed_in": "r²SCAN", "starting_structure": "a calculated one from the Alexandria database"}, "values": {"magnetic_order": "ferrimagnetic", "kind_of_order_is_decided_in_this_method": true, "net_moment_μB_per_formula_unit": 34.42, "magnetisation_T": 2.11, "site_moments_μB": {"Mo": -0.59, "Fe1": 2.79, "Fe2": 2.7, "Fe3": 2.34, "Fe4": 2.8, "Fe5": 2.75, "Fe6": 2.59, "Si": -0.1}, "spin_polarisation_at_fermi_level_percent": -28, "list_of_orders": [{"order": "parallel spins on Fe1, Fe2, Fe3, Fe4, Fe5 and Fe6 with Mo opposed", "energy_meV_per_magnetic_atom": 0}, {"order": "spins opposed in none of the Fe1–Fe6 pairs at 2.45 Å, none of the Fe2–Fe6 pairs at 2.46 Å, half of the Fe3–Fe5 pairs at 2.48 Å and all of the Fe3–Fe3 pairs at 2.88 Å", "energy_meV_per_magnetic_atom": 28}, {"order": "spins opposed in none of the Fe1–Fe6 pairs at 2.45 Å, none of the Fe2–Fe6 pairs at 2.46 Å, half of the Fe3–Fe5 pairs at 2.48 Å and none of the Fe3–Fe3 pairs at 2.88 Å", "energy_meV_per_magnetic_atom": 29}, {"order": "spins opposed in all of the Fe1–Fe6 pairs at 2.45 Å, none of the Fe2–Fe6 pairs at 2.46 Å, none of the Fe3–Fe5 pairs at 2.48 Å and none of the Fe3–Fe3 pairs at 2.88 Å", "energy_meV_per_magnetic_atom": 117}]}, "ground_state": {"method": "r²SCAN", "program": "dft", "energy_above_hull_meV_per_atom": 59}, "notes_on_the_results": {"notes": ["By their coarse meshes of k-points, the list's energies can be several meV off.", "The polarisation is averaged over about 0.1 eV, and is negative since it favours the minority spin.", "This is the lowest state found from 53 collinear starts. The list's distances and energies, per Fe, are from rougher runs with fewer k-points, on the structure relaxed from parallel spins. With the two compared states relaxed and with the full k-points, the best other state whose large spins aren't parallel (spins opposed in none of the Fe1–Fe6 pairs at 2.45 Å, none of Fe2–Fe6 at 2.46 Å, half of Fe3–Fe5 at 2.48 Å and none of Fe3–Fe3 at 2.88 Å) lies 27 meV per Fe higher. The list leaves out further states, from +96 up."]}}